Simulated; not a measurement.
{"formula": "CsNa2LaCl6", "space_group": "R3", "property": "orbital make-up of the electronic states", "method": {"name": "r²SCAN+rVV10, with Löwdin's projections of the states", "program": "our DFT code", "known_error": "In our tests on 61 crystals, our DFT code and VASP agreed within 0.05 eV on a centre and 1 point on a share nine times in ten, but another choice of orbitals often changes a share by 10 to 60% of itself, and typically moves a centre by 0.1 eV, or by 0.3 for an early metal's d and 0.7 for a metal's p."}, "notes": ["Our DFT code projects the states on free atoms' orbitals, made orthogonal by Löwdin's method, and our own script averages over energy, so counts and shares are approximate.", "A shell's centre is the mean energy of the middle 80% of its filled states, over all its element's atoms, and its marks are the means around their 10% and 90% points. Its count includes its share of the bonds, so a formally empty shell has one too.", "Energies are from the valence-band top, and states are counted down to −12 eV, or −17 for Cs 5p, La 5d and Cl 3p. A shell may have gaps between its marks, so its centre is a mean and needn't be a level. Weight in a distant band can pull a mark far out, and the centre too.", "The shares of the highest filled and the lowest empty state are means over any states that are degenerate with them. Those within 0.3 eV can differ, since a flatter band nearby can outweigh that state.", "The rest of the states lies in shells that aren't named, such as most elements' outer s, or in no orbital, as between the atoms. Most metals' empty p shells aren't projected on, so their neighbours' counts and shares take in part of that weight.", "The empty d shell of Cs isn't projected on, so the other atoms' shares take in part of that weight.", "The d shell of La is wide enough to take in part of the neighbours' states, so its weight in the filled states can be too high.", "The f shell of La is empty in the free atom, so its count is mixed in from other states, and its weight in the filled states depends much on the projection.", "r²SCAN puts the empty f levels of La too low, so their share of the lowest empty states can be too high.", "These states are calculated without spin–orbit coupling, which would split Cs 5p.", "The remaining notes are on the crystal's structure and ground state.", "The gap of a halide in r²SCAN+rVV10 is typically 25 to 35% too narrow, by our tests."], "structure": {"cell": {"a": 7.27, "c": 19.415}, "sites": [["Cs", "3a", 0, 0, 0], ["Na", "3a", 0, 0, 0.2224], ["Na", "3a", 0, 0, 0.7378], ["La", "3a", 0, 0, 0.5387], ["Cl", "9b", 0.0167, 0.3343, 0.8101], ["Cl", "9b", 0.1281, 0.7814, 0.3043]], "relaxed_in": "r²SCAN+rVV10", "starting_structure": "a calculated one from the Alexandria database"}, "values": {"filled_shells": {"Cs 5p": {"electrons_per_atom": 6.0, "centre_eV": -5.66, "lower_mark_eV": -5.7, "upper_mark_eV": -5.4}, "La 5d": {"electrons_per_atom": 1.5, "centre_eV": null, "lower_mark_eV": null, "upper_mark_eV": -0.9}, "La 4f": {"electrons_per_atom": 0.2, "centre_eV": -0.66, "lower_mark_eV": -1.5, "upper_mark_eV": -0.2}, "Cl 3p": {"electrons_per_atom": 5.6, "centre_eV": -0.9, "lower_mark_eV": -1.8, "upper_mark_eV": -0.1}}, "shares_within_0.3_eV_of_the_valence_band_top_percent": {"Cl 3p": 97, "La 4f": 1, "the rest": 2}, "shares_within_0.3_eV_of_the_conduction_band_bottom_percent": {"La 4f": 97, "Cl 3p": 1, "La 5d": 1, "the rest": 1}, "shares_of_the_highest_filled_state_percent": {"Cl 3p": 97, "La 4f": 1, "the rest": 2}, "shares_of_the_lowest_empty_state_percent": {"La 4f": 99, "the rest": 1}}, "ground_state": {"method": "r²SCAN+rVV10", "program": "our DFT code", "energy_above_hull_meV_per_atom": 61, "magnetic_order": "none"}, "notes_on_the_results": {"notes": ["Part of La 5d lies far down, among the s bands, which pull its lower mark down to −13.0 eV, and can pull its centre too, which comes out at −2.97 eV, so neither is given as a value.", "The highest energy at which Cs 5p holds most of the states is −5.54 eV, and the next band begins 3.30 eV above that."]}, "run_times": {"this_property": ["Our DFT code, r²SCAN+rVV10 single point with density of states (10 atoms, 5×5×5 k-mesh, 10×10×10 k-mesh for the density of states): 53 s on 16 vCPUs (Intel Xeon)."]}}